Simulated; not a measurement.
{"formula": "YCu6Al6", "space_group": "Immm", "property": "electric field gradients and quadrupole couplings", "method": {"name": "r²SCAN", "program": "dft", "known_error": "In our tests on 74 crystals, 83 quadrupole couplings of various elements lay typically 10% from the measured ones, and within 25% four times in five, though small ones can be far off."}, "notes": ["The gradients are for atoms at rest. Vzz is the tensor's principal value of largest size. A coupling is the size of eQVzz/h, for the isotope's tabulated quadrupole moment Q (Stone, IAEA, INDC(NDS)-0833, 2021). A site's number counts its element's sites in the structure's order."], "caution": "Some of these results are doubtful; see the notes after them.", "structure": {"cell": {"a": 5.001, "b": 8.54, "c": 8.684}, "sites": [["Y", "2a", 0, 0, 0], ["Cu", "4h", 0, 0.2694, 0.5], ["Cu", "8k", 0.25, 0.25, 0.25], ["Al", "4g", 0, 0.3461, 0], ["Al", "4i", 0, 0, 0.3493], ["Al", "4j", 0.5, 0, 0.2027]], "relaxed_in": "r²SCAN", "starting_structure": "a calculated one from the Materials Project"}, "values": {"sites": {"Y": {"Vzz_1e21_V_per_m2": -0.83, "asymmetry": 0.44}, "Cu1": {"Vzz_1e21_V_per_m2": 3.16, "asymmetry": 0.55, "Vzz_axis": "along b", "isotope": "63Cu", "quadrupole_coupling_size_MHz": 16.8, "highest_NQR_line_MHz": 8.82}, "Cu2": {"Vzz_1e21_V_per_m2": 3.32, "asymmetry": 0.56, "Vzz_axis": "at 81° to its shortest bond (to Cu)", "isotope": "63Cu", "quadrupole_coupling_size_MHz": 17.7, "highest_NQR_line_MHz": 9.29}, "Al1": {"Vzz_1e21_V_per_m2": -1.55, "asymmetry": 0.73, "isotope": "27Al", "quadrupole_coupling_size_MHz": 5.51, "highest_NQR_line_MHz": 1.52}, "Al2": {"Vzz_1e21_V_per_m2": 1.95, "asymmetry": 0.22, "isotope": "27Al", "quadrupole_coupling_size_MHz": 6.91, "highest_NQR_line_MHz": 2.05}, "Al3": {"Vzz_1e21_V_per_m2": 2.26, "asymmetry": 0.34, "isotope": "27Al", "quadrupole_coupling_size_MHz": 8.02, "highest_NQR_line_MHz": 2.35}}}, "ground_state": {"method": "r²SCAN", "program": "dft", "energy_above_hull_meV_per_atom": 4, "magnetic_order": "none"}, "notes_on_the_results": {"notes": ["At Cu1, a coarser mesh of k-points changes the gradient by 5%.", "At Cu2, a coarser mesh of k-points changes the gradient by 9%.", "By Löwdin's projections, Cu1's d orbitals hold 9.72 electrons, and dxy + dx²−y² − (dxz + dyz)/2 − dz² is +0.02, with z along the axis of Vzz; Cu2's d orbitals hold 9.71 electrons, and dxy + dx²−y² − (dxz + dyz)/2 − dz² is +0.03, with z along the axis of Vzz. These counts move charge from anions to cations, so they compare only between sites with like neighbours, and to about 0.03 electron. A positive imbalance makes Vzz more positive, but uneven p orbitals, which aren't counted, often outweigh it.", "At Y, Al1, Al2 and Al3, a coarser mesh of k-points may change the gradient by up to a quarter, or by 0.04 × 10²¹ V/m² where it is small."]}, "run_times": {"this_property": ["r²SCAN single point with electric field gradients, 2 runs (13 atoms): 9 s (500 k-points) and 15 s (1,215 k-points) on 16 vCPUs (AMD EPYC).", "r²SCAN single point (13 atoms, 500 k-points): 11 s on 16 vCPUs (AMD EPYC).", "Together these used 9.3 vCPU-minutes."]}}